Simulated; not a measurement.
{"formula": "MnGa2F6", "space_group": "C2/c", "property": "phonon spectrum", "method": {"name": "harmonic phonons by finite displacements in r²SCAN+U", "program": "The DFT code for the forces and phonopy 4.13 for the interpolation, with our own scripts for the force constants and sums", "known_error": "In our tests of r²SCAN on magnetic insulators, mostly with a U, the highest optical frequency at Γ, without any longitudinal shift, was typically 1% from the measured one and at worst 35% (17 crystals), and the entropy, which lacks the spins' part, up to 22% too low (4)."}, "notes": ["The force constants are from frozen waves at 6 distinct wavevectors, on a superlattice that is at least 13 Å across.", "The LO–TO splitting is from Born charges and ε∞ found by perturbation theory with PBEsol+U, on the crystal as relaxed in PBEsol+U, with a U of 3.9 eV on Mn, so the longitudinal modes and the highest frequency are less sure than the rest.", "The optical frequencies at Γ are without the shift of the longitudinal modes.", "The sums over the modes are given whether or not the crystal survives to each temperature, and leave out anharmonicity, thermal expansion and the spins' part.", "An instability between the calculated wavevectors could be missed, as could a weak one to a uniform strain.", "The Debye temperature is that of a Debye spectrum with the same mean frequency, and can lie far from the usual one, which rests on the sound waves.", "Wavevectors q are in the reciprocal axes of the conventional cell.", "The remaining notes are on the crystal's structure and ground state.", "In our tests on five chlorides and bromides, the gap in r²SCAN with a U was up to 1.5 eV too narrow. We have tested no fluoride, whose gap may be several eV too narrow.", "r²SCAN+U can choose the wrong magnetic order, or give one to a crystal that really has none."], "caution": "Some of these results are doubtful; see the notes after them.", "values": {"has_imaginary_modes": null, "highest_frequency_cm-1": 634, "optical_frequencies_at_gamma_cm-1": [17, 49, 60, 60, 67, 85, 92, 101, 105, 106, 114, 119, 125, 130, 134, 139, 142, 175, 179, 180, 189, 200, 206, 206, 223, 231, 238, 244, 248, 252, 261, 278, 287, 290, 307, 310, 327, 328, 346, 504, 504, 510, 513, 516, 521, 522, 541, 547, 589, 611, 623], "highest_longitudinal_frequency_at_gamma_cm-1": 631, "frequencies_at_zone_boundary_cm-1": {"q = (1/2, 1/2, 1/2)": [26, 49, 51, 54, 64, 68, 72, 77, 83, 95, 99, 106, 109, 117, 125, 127, 135, 146, 151, 159, 163, 172, 183, 184, 193, 195, 210, 213, 218, 233, 239, 240, 247, 256, 270, 283, 292, 312, 320, 343, 349, 362, 504, 506, 509, 513, 520, 521, 539, 553, 567, 604, 610, 632], "q = (1, 0, 0)": [29, 46, 52, 56, 65, 68, 72, 89, 98, 102, 103, 115, 116, 124, 126, 127, 147, 156, 159, 161, 167, 175, 178, 179, 185, 188, 203, 203, 224, 236, 237, 238, 246, 254, 259, 268, 281, 297, 332, 352, 354, 369, 498, 499, 503, 505, 521, 524, 547, 554, 585, 612, 617, 620], "q = (1/2, 1/2, 0)": [30, 35, 47, 55, 58, 64, 76, 78, 89, 95, 97, 99, 106, 122, 123, 132, 136, 142, 154, 155, 170, 176, 181, 188, 195, 195, 203, 208, 226, 243, 244, 247, 249, 254, 265, 278, 295, 296, 328, 336, 356, 360, 500, 505, 508, 512, 517, 524, 535, 545, 579, 596, 623, 631], "q = (0, 0, 1/2)": [32, 32, 44, 44, 61, 61, 71, 71, 90, 90, 97, 97, 106, 106, 120, 120, 128, 128, 147, 147, 174, 174, 183, 183, 202, 202, 221, 221, 241, 241, 248, 248, 253, 253, 285, 285, 308, 308, 320, 320, 343, 343, 506, 506, 512, 512, 522, 522, 535, 535, 600, 600, 613, 613], "q = (1, 0, 1/2)": [38, 38, 48, 48, 68, 68, 76, 76, 96, 96, 110, 110, 120, 120, 140, 140, 147, 147, 162, 162, 171, 171, 180, 180, 188, 188, 202, 202, 219, 219, 232, 232, 238, 238, 267, 267, 305, 305, 344, 344, 355, 355, 498, 498, 512, 512, 528, 528, 552, 552, 581, 581, 622, 622]}, "dispersion_cm-1": {"(ζ, 0, 0)": {"ζ = 0": [0, 0, 0, 17, 51, 60, 60, 67, 85, 92, 101, 105, 106, 114, 119, 125, 134, 139, 142, 147, 175, 179, 180, 191, 206, 207, 215, 223, 231, 238, 244, 248, 261, 262, 279, 287, 290, 307, 310, 327, 341, 346, 504, 504, 513, 516, 518, 521, 533, 541, 589, 611, 612, 623], "ζ = 1/2*": [27, 42, 45, 49, 59, 60, 70, 77, 93, 96, 96, 101, 112, 123, 124, 124, 137, 139, 144, 152, 176, 176, 184, 185, 198, 198, 216, 220, 227, 232, 245, 246, 246, 256, 264, 269, 293, 294, 328, 337, 348, 359, 501, 502, 509, 510, 521, 521, 541, 546, 587, 613, 614, 621], "ζ = 1": [29, 46, 52, 56, 65, 68, 72, 89, 98, 102, 103, 115, 116, 124, 126, 127, 147, 156, 159, 161, 167, 175, 178, 179, 185, 188, 203, 203, 224, 236, 237, 238, 246, 254, 259, 268, 281, 297, 332, 352, 354, 369, 498, 499, 503, 505, 521, 524, 547, 554, 585, 612, 617, 620]}, "(0, ζ, 0)": {"ζ = 0": [0, 0, 0, 17, 49, 60, 61, 67, 85, 93, 101, 105, 106, 114, 124, 125, 130, 134, 139, 152, 179, 180, 180, 189, 200, 206, 207, 224, 232, 238, 244, 248, 252, 261, 278, 287, 290, 307, 327, 328, 346, 354, 504, 509, 510, 513, 516, 521, 522, 547, 550, 611, 623, 631], "ζ = 1/2*": [21, 29, 47, 62, 63, 70, 73, 85, 85, 95, 95, 101, 118, 119, 122, 125, 128, 138, 145, 159, 171, 173, 182, 185, 192, 201, 211, 219, 224, 234, 241, 245, 251, 260, 260, 277, 281, 302, 341, 342, 357, 358, 501, 504, 505, 507, 521, 525, 527, 552, 574, 606, 614, 633], "ζ = 1": [29, 46, 52, 56, 65, 68, 72, 89, 98, 102, 103, 115, 116, 124, 126, 127, 147, 156, 159, 161, 167, 175, 178, 179, 185, 188, 203, 203, 224, 236, 237, 238, 246, 254, 259, 268, 281, 297, 332, 352, 354, 369, 498, 499, 503, 505, 521, 524, 547, 554, 585, 612, 617, 620]}, "(0, 0, ζ)": {"ζ = 0": [0, 0, 0, 17, 54, 60, 60, 67, 85, 92, 101, 105, 106, 114, 119, 126, 134, 139, 142, 150, 175, 179, 180, 189, 206, 207, 221, 223, 231, 238, 244, 248, 252, 261, 287, 290, 297, 307, 310, 327, 340, 346, 504, 504, 512, 513, 516, 521, 532, 541, 589, 610, 611, 623], "ζ = 1/4*": [13, 24, 32, 54, 56, 60, 67, 67, 76, 80, 99, 100, 103, 117, 122, 127, 131, 137, 142, 149, 175, 180, 182, 184, 197, 199, 219, 232, 239, 240, 243, 247, 253, 257, 283, 288, 299, 309, 314, 327, 341, 345, 504, 506, 510, 513, 518, 522, 532, 540, 590, 608, 611, 621], "ζ = 1/2": [32, 32, 44, 44, 61, 61, 71, 71, 90, 90, 97, 97, 106, 106, 120, 120, 128, 128, 147, 147, 174, 174, 183, 183, 202, 202, 221, 221, 241, 241, 248, 248, 253, 253, 285, 285, 308, 308, 320, 320, 343, 343, 506, 506, 512, 512, 522, 522, 535, 535, 600, 600, 613, 613]}}, "density_of_states": {"bin_width_cm-1": 40, "percent_of_modes": [3, 11, 12, 11, 10, 10, 9, 5, 7, 1, 0, 0, 8, 7, 3, 4]}, "mean_frequency_cm-1": 259, "mean_frequency_by_element_cm-1": {"Mn": 205, "Ga": 220, "F": 280}, "debye_temperature_of_the_mean_frequency_K": 496, "widest_gap_cm-1": 128, "branch_groups": [{"branches": 42, "range_cm-1": [0, 369], "kinetic_energy_percent": {"F": 62, "Ga": 24, "Mn": 14}}, {"branches": 12, "range_cm-1": [497, 634], "kinetic_energy_percent": {"F": 84, "Ga": 16}}], "zero_point_energy_meV_per_atom": 48.1, "vibrational_free_energy_meV_per_atom": {"50 K": 47, "100 K": 44, "200 K": 28, "298 K": 3, "600 K": -112, "1000 K": -323}, "vibrational_entropy_J_per_K_mol_atoms": {"50 K": 3.6, "100 K": 9.7, "200 K": 20.3, "298 K": 28.2, "600 K": 44.1, "1000 K": 56.5}, "isochoric_heat_capacity_J_per_K_mol_atoms": {"50 K": 5.9, "100 K": 12.0, "200 K": 18.4, "298 K": 21.2, "600 K": 23.8, "1000 K": 24.5}, "isochoric_specific_heat_at_298_K_J_per_g_K": 0.62, "mean_on_site_force_constant_N_per_m": {"Mn": 169, "Ga": 314, "F": 126}, "rms_displacement_along_one_axis_at_298_K_Å": null, "rms_displacement_along_one_axis_at_0_K_Å": null, "rms_displacement_by_axis_at_298_K_Å": null}, "structure": {"cell": {"a": 10.929, "b": 7.982, "c": 6.862, "beta": 116.13}, "sites": [["Mn", "4e", 0, 0.2355, 0.25], ["Ga", "8f", 0.2125, 0.1708, 0.8358], ["F", "8f", 0.0713, 0.2527, 0.5903], ["F", "8f", 0.1428, 0.0415, 0.3032], ["F", "8f", 0.1608, 0.3851, 0.2614]], "relaxed_in": "r²SCAN+U (U = 1.7 eV on Mn)", "starting_structure": "a calculated one from the Alexandria database"}, "ground_state": {"method": "r²SCAN+U", "program": "dft", "energy_above_hull_meV_per_atom": 30, "magnetic_order": "antiferromagnetic"}, "notes_on_the_results": {"notes": ["No mode is imaginary at the wavevectors that were calculated. Between them the interpolation dips to 7i cm⁻¹ in a few modes, which is probably its own error.", "The zone's boundary is listed only where a wave doubles the cell. The softest mode there has 53% of its kinetic energy on F, 37% on Ga and 10% on Mn. F moves furthest.", "The displacements are unsettled and may be far off, and the sums at 50 to 200 K are less sure than the rest, since they rest on the longest waves, which the interpolation makes too soft.", "A mode at Γ or on the zone's boundary is too soft, beside the calculation's noise, to be sure of its frequency or that it's real.", "The forces are those of its calculated antiferromagnetic order at 0 K.", "The dispersion's lines are in the reciprocal axes of the conventional cell, and run from Γ up to the wave that doubles the primitive cell. A point with * is interpolated, which is least sure for the lowest branches, and can make a real mode imaginary. At ζ = 0 the longitudinal modes have their shift for that direction. Here the interpolation may well make the lowest modes too soft."]}, "run_times": {"this_property": ["r²SCAN+U single point, 125 runs (spin-polarised): from 24 s (36 atoms, 32 k-points) to 98 s (72 atoms, 16 k-points) on 16 vCPUs (AMD EPYC), summing to 2.0 h.", "PBEsol+U single point, 2 runs (36 atoms, spin-polarised): 18 s (24 k-points) and 18 s (72 k-points) on 16 vCPUs (AMD EPYC).", "PBEsol+U relaxation (36 atoms, 24 k-points, spin-polarised, 6 steps): 25 s on 16 vCPUs (AMD EPYC).", "PBEsol+U single point with band energies, 2 runs (36 atoms, 72 k-points, spin-polarised): 30 s (bands at 25 k-points) and 43 s (bands at 53 k-points) on 16 vCPUs (AMD EPYC).", "PBEsol+U DFPT permittivity and Born charges with their ground state (36 atoms, 24 k-points, further k-points of its own for the field's response, spin-polarised): 72 s on 16 vCPUs (AMD EPYC).", "phonopy, phonon spectrum and thermal properties from given force constants (18 atoms): 6 s on 4 vCPUs (AMD EPYC).", "phonopy, phonon density of states from given force constants (18 atoms): 3 s on 4 vCPUs (AMD EPYC).", "phonopy, phonon dispersion from given force constants (18 atoms): 2 s on 4 vCPUs (AMD EPYC).", "Together these used 32 vCPU-hours."]}}